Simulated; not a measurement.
{"formula": "Tm2O2S", "space_group": "P-3m1", "property": "vacancy", "of": {"defect": "Tm vacancy", "charge": 0}, "method": {"name": "r²SCAN supercell, relaxed in a fixed cell", "program": "our DFT code", "known_error": "In 25 pure metals the vacancy's energy was 0.3 eV from the measured one on average and up to 1.1 eV off, and five vacancies other than O's in compounds with a gap were 0.2 to 1.1 eV too low; no alloy or metallic compound was checked, and of magnetic compounds only two oxides, whose O vacancies were 0.3 and 0.9 eV too high."}, "notes": ["It is in a supercell of 90 atoms that repeats every 11.1 Å.", "The 4f electrons of Tm are held in the core, so a vacancy's electrons or holes can't change their number here. If they do in the real crystal, the vacancy takes less energy.", "In the compound the chemical potential of Tm is at most its element's, and wherever it is lower, the vacancy costs less by as much.", "Only the neutral defect was calculated, though in a crystal with a gap a charged one may cost less.", "The remaining notes are on the crystal's structure and ground state.", "Tm is calculated as trivalent, with its 4f electrons held in the core, so their moment and levels are left out. Its PAW file is pslibrary's, regenerated with an added f projector that was set by agreement with VASP.", "Tm's empty 4f level may really lie below the conduction band, and narrow the gap.", "The gap in r²SCAN is usually too narrow, unless a real 4f level lies inside it."], "caution": "Some of these results are doubtful; see the notes after them.", "structure": {"cell": {"a": 3.714, "c": 6.49}, "sites": [["Tm", "2d", "1/3", "2/3", 0.284], ["O", "2d", "1/3", "2/3", 0.6289], ["S", "1a", 0, 0, 0]], "relaxed_in": "r²SCAN", "starting_structure": "a measured one from the Crystallography Open Database"}, "values": {"formation_energy_with_its_atom_put_in_its_element_eV": 12.36, "the_same_with_no_atom_moved_eV": 14.04, "element_as": "hcp Tm (space group P6_3/mmc; taken without spin, though weak 5d moments would lower that metal by about 25 meV per atom in r²SCAN with 4f frozen)", "change_of_net_moment_without_4f_moments_muB": 1.0}, "ground_state": {"method": "r²SCAN", "program": "our DFT code", "energy_above_hull_meV_per_atom": 0, "magnetic_order_without_4f_moments": "none"}, "notes_on_the_results": {"notes": ["Relaxing moves the nearest atoms: 4 O by between 0.06 Å inwards and 0.34 Å outwards. The distances that shorten by 0.4 Å or more, to under 3.6 Å, are 1 O–S from 3.22 to 1.68 Å, 1 S–Tm from 4.67 to 3.45 Å, 1 S–S from 3.71 to 2.73 Å, 1 O–S from 4.61 to 3.14 Å and 1 O–S from 4.92 to 3.52 Å. One further S atom moves by 1.9 Å.", "The crystal's gap in r²SCAN is 3.48 eV, and the vacancy leaves 1.0 electrons in it, about 0.3 eV above the valence band, and 1.0 empty states in it, about 1.4 eV above the valence band, and 1.0 empty states in it, about 3.1 eV above the valence band. Further empty levels lie down to about 0.2 eV under the conduction band.", "Many real oxides, nitrides and halides trap a hole on one or two anions beside a cation's vacancy, and a functional without exact exchange tends to spread it. So such a vacancy's empty levels may lie much deeper in the gap, and nothing here shows that it is a shallow acceptor.", "A learned potential (PET-OMat) gave DFT its first guess, and found no other low minimum by pushing the atoms around this vacancy. Seven further starting structures for DFT had a new bond between two of the vacancy's anions, or one anion moved into the empty site. One of the first kind gave the lowest form. Also relaxed: the same site from its first guess, 0.02 eV higher (its largest move is O's 0.30 Å); the same site from a starting structure with bonded anions, 0.22 eV higher (its largest move is S's 0.83 Å and its shortest new contact is S–S at 2.15 Å); the same site from a starting structure with bonded anions, 1.75 eV higher (its largest move is O's 1.08 Å and its shortest new contact is O–O at 1.50 Å); the same site from a starting structure with bonded anions, 3.03 eV higher.", "The remaining notes are on the crystal's structure and ground state.", "Learned potentials relaxed some other structures of this formula and put them higher, and DFT didn't calculate them, so one may still be lower."]}, "run_times": {"this_property": ["The learned potential PET-OMat, relaxations of a supercell with a vacancy (89 atoms, 1 defect position): 40 s on 16 vCPUs (AMD EPYC).", "Our DFT code, r²SCAN relaxation in a fixed cell, 17 runs (9 k-points): from 56 s (89 atoms, 5 steps) to 6.4 min (89 atoms, 21 steps) on 16 vCPUs, summing to 41 min.", "Our DFT code, r²SCAN single point, 20 runs (89 atoms): from 24 s (9 k-points) to 3.3 min (18 k-points, spin-polarised) on 16 vCPUs, summing to 32 min.", "Our DFT code, r²SCAN single point, 2 runs (5 atoms): 10 s (162 k-points) and 16 s (324 k-points) on 4 vCPUs (Intel Xeon).", "Together these used 20 vCPU-hours.", "Its runs, timed or not, include those on the perfect crystal, but not any shared ones behind its element's energy."]}}